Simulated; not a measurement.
{"formula": "TaFeRuAl", "space_group": "F-43m", "property": "band gap", "method": {"name": "HSE06, without phonons or spin–orbit coupling, but for the values that name the coupling", "program": "dft", "known_error": "In our tests on eight compounds of Cr, Fe, Co or Ni without moments, HSE06's gap was always wider than the measured one, by 0.5 to 2.3 eV, about as much as it lay above plain r²SCAN's."}, "notes": ["In our tests on eight semiconductors of Ru or Ir, HSE06's gaps were 0.3 eV wider than measured on average, and r²SCAN's were the nearer in six.", "The change that spin–orbit coupling makes to the gap is from HSE06 made self-consistent with it.", "The remaining notes are on the crystal's structure and ground state.", "r²SCAN puts the magnetic metals Cr, Fe and Co too low in energy beside many of their compounds, so one that has been made can seem unstable, most of all where that element is among its competing phases."], "structure": {"cell": {"a": 6.023}, "sites": [["Ta", "4a", 0, 0, 0], ["Fe", "4c", 0.25, 0.25, 0.25], ["Ru", "4d", 0.75, 0.75, 0.75], ["Al", "4b", 0.5, 0.5, 0.5]], "relaxed_in": "r²SCAN", "starting_structure": "a calculated one from the Open Quantum Materials Database"}, "values": {"band_gap_eV": 1.18, "gap_type": "indirect", "valence_top_at": "Γ", "conduction_bottom_at": "X", "least_direct_gap_eV": 1.36, "least_direct_gap_at": "X", "band_gap_with_spin_orbit_eV": 1.12, "least_direct_gap_with_spin_orbit_eV": 1.17}, "ground_state": {"method": "r²SCAN", "program": "dft", "energy_above_hull_meV_per_atom": 31, "band_gap_eV": 0.49, "band_gap_with_spin_orbit_eV": 0.45, "magnetic_order": "none"}, "run_times": {"this_property": ["HSE06 single point with band energies (4 atoms, 7×7×7 k-mesh, bands at 1 k-point): 9 s on 16 vCPUs (AMD EPYC).", "HSE06 single point (4 atoms, 4×4×4 k-mesh): 6 s on 16 vCPUs (AMD EPYC).", "HSE06+SOC single point (4 atoms, 4×4×4 k-mesh): 22 s on 16 vCPUs (AMD EPYC).", "Together these used 9.9 vCPU-minutes."]}}